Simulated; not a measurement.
{"material": "amorphous SiO₂/largely crystalline HfO₂ with an oxide layer of 50% Al and 50% Ho, at 10.9×10¹⁴ cations/cm²", "family": "thinner and thicker dipole layers between amorphous silica and largely crystalline hafnia", "design": {"dopant": "Al", "codopant": "Ho", "share": 50, "cations": 12}, "added_cations_1e14_per_cm2": {"Al": 5.44, "Ho": 5.44}, "method": "Learned potentials made this structure. NEP89 quenched the two films, and PET-MAD relaxed them, and then, with every mass set to 25 u, melted the middle of the stack at 5000 K, held it at 3200 K for 4.5 ps, cooled it to 1400 K in 9 ps and then to 100 K, and relaxed it. r²SCAN in our DFT code at 500 eV (PAW, Γ point, dipole correction) then relaxed it for up to 12 steps, towards 0.12 eV/Å. Atoms tagged 0 stayed where the potentials put them, and those tagged 2 moved as one body. The undoped stacks' and crystalline oxides' values were calculated beforehand in our DFT code, with the same PAW files. A threshold shift is the vacuum step of a blank, which is the same stack with a layer of HfO₂, less this stack's. The learned potential is poor for open 4f shells, so it melted Y in place of Ho, and only the DFT relaxation tells the two apart. There Ho is trivalent, with its 4f electrons held in the core, so their levels are left out of the gap. The blank's layer has as many cations as this one. What HSE06 adds to the blank is taken from a blank with eight. No cell was tested for whether bonds still join the silica to the hafnia.", "check_against_measurements": "At this dose the method failed its check. With La, Al and Y, mean shifts from the blank were 0.37 V off, where predicting no shift gives 0.29, though the three came out in the measured order. From the stack with no layer, which wasn't the check's zero, they were 0.20 V off. The measured values were interpolated or scaled from other doses, and the other elements and quantities are unchecked at this one. Measured with Al alone, in other stacks: +40 mV for each 10¹⁴/cm² (Suarez-Segovia et al., IEEE Electron Device Letters), and +0.12 V for 0.56 nm of its oxide (Zheng et al., IEEE Transactions on Electron Devices, 2022). No measured shift was compared for Ho.", "limits": "There is no silicon channel, gate metal or fixed charge, and the layer was put at the interface by hand. The potentials have no explicit long-range electrostatics. PET-MAD's energies favour large dipoles more than r²SCAN's do, so it probably exaggerates differences between layers. The slab's free faces can set its gap. The melt's height is fixed by an assumed volume for each oxide, which the added thickness mostly repeats.", "note": "This is one small glass. Its step scatters from glass to glass by 0.6 to 1.2 V, depending on the layer, so only the mean of many is a prediction. A state's shares are as our DFT code divides it among the atoms, and another division would give other shares.", "caution": "Some of these results are doubtful; see the notes after them.", "zero_of_the_shifts": "The blank only adds HfO₂ to HfO₂, which should shift nothing, yet its vacuum step lies 0.41 ± 0.05 V from that of the stack with no layer, for an unknown cause. So the zero of these shifts is unsure by about that much, and those from the blank were mostly more negative than the measured ones. This layer's mean shift is negative from the blank and positive from the stack with no layer, so the calculation doesn't show which way it moves a threshold.", "threshold_shift_of_all_cells_V": {"mean": -0.282, "standard_error": 0.087, "cells": 128, "mean_from_the_stack_with_no_layer": 0.128}, "r2SCAN": {"vacuum_step_hafnia_less_silica_eV": -0.636, "slab_gap_eV": 3.783, "highest_filled_state_shares": {"O": 0.94, "Si": 0.0, "Hf": 0.0, "Ho": 0.03, "Al": 0.02}, "lowest_empty_state_shares": {"O": 0.64, "Si": 0.31, "Hf": 0.02, "Ho": 0.03, "Al": 0.01}, "threshold_shift_V": 0.543, "largest_force_left_eV_per_angstrom": 0.158, "dopants": {"Al": {"effective_coordination_number": 4.06, "oxygen_bond_angstrom": 1.785, "share_of_its_oxygens_on_Si": 0.24, "share_of_its_oxygens_on_Hf": 0.48}, "Ho": {"effective_coordination_number": 5.29, "oxygen_bond_angstrom": 2.26, "share_of_its_oxygens_on_Si": 0.3, "share_of_its_oxygens_on_Hf": 0.44}}, "Si_O_Si_bridges": 42, "oxygens_on_one_Si": 11, "O_O_bonds": 0}, "HSE06_on_that_structure": {"vacuum_step_hafnia_less_silica_eV": -0.722, "slab_gap_eV": 4.792}, "structure_from_the_learned_potentials": {"cell_angstrom": [10.5, 10.5, 30.0], "elements": "O O O O Si O O Si O O O Si O O Si O O Si O O O O O O O O O O Si O Si O Si O O Si O Si O O O O Si O Si O O Si O O Si Si Si O O Si O O O O O Si Si O Si Si O Si Si Si O O O O O O O O O O O Hf Hf O Hf Hf O O O O O O O O O O O O O Hf O Hf O Hf O O O Hf O O O O Hf O O O O O Hf O Hf O Hf Hf Hf Hf Hf Hf Hf Hf O O O Hf Hf O O Hf O O O Hf O Hf O O O Ho O O O O O O Al Al O O Ho Al O Al O O O Ho Al Ho O O O Ho Al Ho", "tags": "101111010100111100110011010010011000100010010101010101110000000101001001112111112221212111222121222222121211122211112212112111112122122222221112111111111111111111111111111111", "positions_angstrom": [[1.048, 1.997, 9.895], [8.316, 8.392, 5.51], [4.709, 4.251, 12.148], [1.692, 0.59, 12.37], [0.332, 3.005, 10.968], [2.813, 0.429, 16.996], [6.318, 6.711, 5.331], [6.335, 6.446, 16.838], [1.421, 1.264, 5.585], [5.697, 0.487, 13.73], [6.534, 1.057, 6.01], [5.37, 5.598, 6.023], [4.345, 9.328, 10.33], [4.344, 5.119, 9.66], [8.594, 9.045, 11.564], [6.867, 7.902, 16.367], [9.181, 1.003, 5.652], [1.27, 0.757, 8.882], [7.651, 10.204, 12.137], [7.307, 2.323, 12.799], [0.269, 9.429, 5.786], [5.67, 9.144, 5.818], [8.272, 7.555, 12.16], [3.166, 7.398, 9.199], [2.613, 5.385, 7.626], [8.38, 4.822, 12.325], [7.86, 4.992, 8.188], [8.038, 2.604, 7.368], [4.948, 5.483, 11.159], [3.978, 0.631, 5.786], [2.709, 4.539, 6.242], [9.005, 6.164, 10.12], [3.426, 7.993, 10.711], [3.137, 3.019, 6.539], [5.168, 0.045, 8.084], [8.206, 8.943, 8.41], [1.389, 9.995, 9.84], [0.126, 0.5, 6.169], [1.202, 4.577, 5.65], [2.591, 0.856, 7.955], [1.568, 3.529, 11.87], [9.595, 8.329, 7.832], [6.825, 8.054, 6.093], [4.213, 6.895, 11.568], [2.78, 1.459, 6.454], [4.305, 1.506, 10.201], [8.992, 4.563, 5.848], [8.025, 6.127, 11.428], [10.44, 6.802, 5.858], [9.75, 6.894, 17.353], [10.389, 5.257, 6.33], [1.216, 9.815, 11.508], [3.793, 6.082, 8.467], [10.166, 9.401, 11.757], [9.744, 3.75, 10.007], [7.226, 0.734, 13.351], [3.939, 5.173, 5.354], [8.042, 10.459, 7.845], [7.034, 8.044, 7.722], [0.086, 0.824, 7.781], [4.993, 6.322, 7.424], [9.786, 8.22, 6.216], [7.77, 4.099, 6.838], [8.187, 8.976, 9.985], [9.235, 4.966, 9.057], [4.463, 0.153, 9.491], [6.305, 4.276, 6.18], [5.329, 0.082, 6.46], [8.547, 3.343, 12.951], [7.97, 1.132, 6.733], [10.423, 5.112, 7.965], [2.187, 8.493, 11.608], [4.559, 5.171, 19.189], [9.912, 8.88, 18.982], [5.763, 7.04, 24.614], [9.869, 7.138, 20.945], [4.645, 3.411, 20.999], [7.178, 1.827, 18.748], [1.533, 3.346, 16.123], [1.936, 6.876, 16.74], [8.526, 1.789, 22.852], [1.806, 8.786, 24.241], [4.392, 0.037, 23.141], [1.915, 2.007, 18.727], [9.64, 3.539, 23.141], [5.97, 5.431, 20.543], [5.804, 5.284, 22.658], [9.739, 5.224, 19.238], [7.209, 7.052, 20.678], [7.138, 3.732, 20.44], [8.205, 7.035, 24.667], [2.953, 0.037, 24.665], [3.277, 5.287, 22.853], [1.938, 4.971, 18.761], [0.512, 7.039, 24.613], [9.894, 3.435, 20.982], [5.763, 3.536, 24.616], [0.556, 8.785, 22.656], [2.954, 3.536, 24.669], [1.805, 5.286, 24.241], [8.205, 0.036, 24.665], [7.058, 8.786, 24.242], [8.455, 10.357, 17.158], [1.806, 1.785, 24.241], [1.86, 6.992, 20.551], [0.554, 5.287, 22.654], [9.927, 0.014, 20.979], [0.813, 8.77, 20.536], [4.682, 7.104, 20.992], [3.276, 1.788, 22.852], [8.528, 8.786, 22.852], [8.525, 5.288, 22.851], [8.66, 7.108, 19.184], [7.208, 0.092, 20.731], [6.527, 2.633, 16.018], [1.93, 8.858, 18.671], [8.204, 3.538, 24.668], [5.804, 1.779, 22.659], [8.678, 3.409, 19.181], [0.553, 1.778, 22.657], [3.446, 3.496, 19.219], [4.682, 0.031, 21.024], [7.056, 1.785, 24.243], [5.918, 8.814, 20.535], [3.305, 10.47, 18.975], [0.816, 5.23, 20.565], [0.789, 1.804, 20.54], [8.615, 0.073, 19.281], [4.391, 3.538, 23.145], [5.978, 1.765, 20.584], [2.954, 7.036, 24.666], [5.804, 8.785, 22.658], [1.96, 3.496, 20.803], [9.642, 0.038, 23.14], [7.057, 5.287, 24.243], [3.276, 8.787, 22.851], [0.513, 3.539, 24.61], [4.392, 7.039, 23.142], [5.764, 0.038, 24.614], [0.513, 0.037, 24.613], [4.638, 1.608, 19.068], [0.578, 8.319, 17.119], [7.295, 8.89, 18.868], [9.642, 7.038, 23.139], [7.019, 6.052, 18.326], [4.567, 8.897, 18.998], [0.318, 1.186, 15.882], [0.972, 2.371, 14.112], [8.975, 3.57, 14.504], [6.699, 5.228, 15.801], [4.69, 6.599, 16.923], [3.235, 2.168, 14.175], [9.823, 1.734, 19.057], [3.544, 8.543, 15.065], [7.811, 3.798, 15.882], [5.756, 1.892, 17.442], [5.639, 0.145, 16.908], [1.966, 0.064, 20.546], [4.142, 10.488, 15.162], [6.909, 9.437, 17.148], [6.501, 5.917, 10.964], [1.633, 1.768, 16.959], [4.306, 3.125, 17.288], [8.392, 0.563, 14.445], [10.386, 9.113, 15.552], [4.52, 3.835, 15.237], [9.455, 0.073, 15.7], [3.512, 2.461, 12.004], [3.393, 5.462, 14.755], [9.849, 2.548, 12.251], [8.953, 3.841, 17.217], [3.361, 6.974, 18.845], [3.42, 6.931, 15.622], [0.491, 5.011, 17.102]]}, "structure_after_r2SCAN": {"cell_angstrom": [10.5, 10.5, 30.0], "elements": "O O O O Si O O Si O O O Si O O Si O O Si O O O O O O O O O O Si O Si O Si O O Si O Si O O O O Si O Si O O Si O O Si Si Si O O Si O O O O O Si Si O Si Si O Si Si Si O O O O O O O O O O O Hf Hf O Hf Hf O O O O O O O O O O O O O Hf O Hf O Hf O O O Hf O O O O Hf O O O O O Hf O Hf O Hf Hf Hf Hf Hf Hf Hf Hf O O O Hf Hf O O Hf O O O Hf O Hf O O O Ho O O O O O O Al Al O O Ho Al O Al O O O Ho Al Ho O O O Ho Al Ho", "tags": "101111010100111100110011010010011000100010010101010101110000000101001001112111112221212111222121222222121211122211112212112111112122122222221112111111111111111111111111111111", "positions_angstrom": [[1.088, 2.032, 9.835], [8.316, 8.392, 5.51], [4.7, 4.316, 12.216], [1.774, 0.591, 12.303], [0.38, 3.022, 10.902], [2.552, 0.612, 16.61], [6.318, 6.711, 5.331], [6.024, 6.644, 16.38], [1.421, 1.264, 5.585], [5.303, 0.875, 13.162], [6.534, 1.057, 6.01], [5.37, 5.598, 6.023], [4.248, 9.364, 10.332], [4.324, 5.13, 9.68], [8.527, 9.102, 11.551], [6.523, 8.108, 15.908], [9.181, 1.003, 5.652], [1.27, 0.757, 8.882], [7.419, 10.183, 11.988], [7.254, 2.381, 12.319], [0.269, 9.429, 5.786], [5.67, 9.144, 5.818], [8.268, 7.596, 12.137], [3.152, 7.401, 9.18], [2.613, 5.385, 7.626], [8.4, 4.86, 12.161], [7.86, 4.992, 8.188], [8.038, 2.604, 7.368], [4.915, 5.524, 11.176], [3.978, 0.631, 5.786], [2.709, 4.539, 6.242], [8.99, 6.214, 10.058], [3.352, 8.003, 10.698], [3.137, 3.019, 6.539], [5.168, 0.045, 8.084], [8.206, 8.943, 8.41], [1.302, 9.995, 9.832], [0.126, 0.5, 6.169], [1.202, 4.577, 5.65], [2.591, 0.856, 7.955], [1.619, 3.542, 11.79], [9.595, 8.329, 7.832], [6.825, 8.054, 6.093], [4.162, 6.929, 11.565], [2.78, 1.459, 6.454], [4.348, 1.551, 10.142], [8.992, 4.563, 5.848], [8.0, 6.197, 11.356], [10.44, 6.802, 5.858], [9.403, 7.103, 16.908], [10.389, 5.257, 6.33], [1.168, 9.833, 11.503], [3.793, 6.082, 8.467], [10.074, 9.557, 11.779], [9.763, 3.759, 9.98], [6.912, 0.887, 12.99], [3.939, 5.173, 5.354], [8.042, 10.459, 7.845], [7.034, 8.044, 7.722], [0.086, 0.824, 7.781], [4.993, 6.322, 7.424], [9.786, 8.22, 6.216], [7.77, 4.099, 6.838], [8.188, 8.962, 9.972], [9.235, 4.966, 9.057], [4.47, 0.17, 9.489], [6.305, 4.276, 6.18], [5.329, 0.082, 6.46], [8.477, 3.353, 12.714], [7.97, 1.132, 6.733], [10.423, 5.112, 7.965], [2.067, 8.454, 11.56], [4.212, 5.396, 18.782], [9.587, 9.045, 18.572], [5.435, 7.218, 24.187], [9.545, 7.317, 20.524], [4.315, 3.574, 20.559], [6.89, 2.002, 18.339], [1.23, 3.543, 15.903], [1.605, 7.101, 16.381], [8.198, 1.967, 22.425], [1.478, 8.964, 23.813], [4.064, 0.215, 22.714], [1.653, 2.126, 18.383], [9.311, 3.717, 22.714], [5.632, 5.628, 20.124], [5.476, 5.461, 22.231], [9.446, 5.418, 18.816], [6.883, 7.228, 20.24], [6.8, 3.93, 20.0], [7.877, 7.213, 24.239], [2.625, 0.214, 24.238], [2.948, 5.465, 22.426], [1.618, 5.155, 18.351], [0.184, 7.216, 24.185], [9.565, 3.619, 20.561], [5.435, 3.714, 24.189], [0.227, 8.963, 22.228], [2.625, 3.714, 24.241], [1.477, 5.464, 23.813], [7.876, 0.214, 24.237], [6.73, 8.963, 23.814], [8.213, 10.508, 16.783], [1.478, 1.962, 23.813], [1.544, 7.182, 20.095], [0.226, 5.465, 22.227], [9.592, 0.19, 20.558], [0.486, 8.948, 20.123], [4.352, 7.294, 20.57], [2.948, 1.966, 22.425], [8.2, 8.964, 22.424], [8.197, 5.466, 22.423], [8.342, 7.286, 18.751], [6.87, 0.266, 20.317], [6.205, 2.849, 15.646], [1.594, 9.081, 18.255], [7.876, 3.716, 24.241], [5.476, 1.956, 22.231], [8.368, 3.586, 18.791], [0.225, 1.956, 22.229], [3.14, 3.701, 18.801], [4.333, 0.204, 20.577], [6.728, 1.963, 23.815], [5.586, 8.983, 20.098], [2.99, 10.639, 18.626], [0.506, 5.417, 20.153], [0.479, 1.982, 20.145], [8.3, 0.26, 18.885], [4.062, 3.716, 22.717], [5.664, 1.946, 20.156], [2.625, 7.214, 24.239], [5.476, 8.962, 22.231], [1.63, 3.683, 20.4], [9.314, 0.215, 22.712], [6.728, 5.464, 23.815], [2.948, 8.964, 22.424], [0.185, 3.716, 24.183], [4.063, 7.216, 22.714], [5.435, 0.216, 24.187], [0.184, 0.215, 24.185], [4.364, 1.756, 18.625], [0.222, 8.539, 16.717], [6.97, 9.079, 18.437], [9.314, 7.215, 22.712], [6.684, 6.268, 17.867], [4.238, 9.049, 18.56], [0.053, 1.383, 15.514], [0.947, 2.685, 13.913], [8.735, 3.577, 14.284], [6.431, 5.43, 15.341], [4.368, 6.675, 16.409], [3.099, 2.362, 14.099], [9.533, 1.915, 18.638], [3.238, 8.721, 14.663], [7.508, 3.973, 15.526], [5.44, 2.075, 17.042], [5.384, 0.338, 16.448], [1.636, 0.229, 20.188], [3.845, 10.664, 14.826], [6.643, 9.627, 16.711], [6.458, 5.991, 10.952], [1.345, 1.92, 16.635], [4.02, 3.355, 16.929], [7.888, 0.704, 14.242], [10.119, 9.344, 15.113], [4.279, 4.198, 14.944], [9.173, 0.299, 15.311], [3.65, 2.41, 12.006], [2.868, 5.608, 14.382], [9.863, 2.578, 12.165], [8.622, 4.083, 16.864], [3.012, 7.164, 18.388], [3.03, 7.109, 15.185], [0.16, 5.234, 16.742]]}, "notes_on_the_results": {"known_limit": "Where our DFT code holds a lanthanide's 4f shell in the core, it uses pslibrary's PAW files with an added f projector. That projector was set by agreement with VASP, so a repeat in VASP isn't wholly independent. "}, "run_times": ["melt and quench of 2 cells with the learned potential PET-MAD, 64 runs (174 atoms): 2,247 to 5,195 s each on 4 vCPUs (AMD EPYC, Intel Xeon).", "r²SCAN relaxation in our DFT code, 128 runs (174 atoms): 154 to 872 s each on 16 vCPUs (AMD EPYC, Intel Xeon).", "HSE06 single point in our DFT code, 4 runs (174 atoms): 819 to 1,365 s each on 16 vCPUs (AMD EPYC, Intel Xeon)."]}